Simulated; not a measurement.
{"formula": "C10H15N3O2", "space_group": "P2/c", "property": "refractive index and optical absorption", "method": {"name": "r²SCAN+rVV10 by independent particles, moved to HSE06's gap, without excitons, local fields, phonons or spin–orbit coupling", "program": "dft", "known_error": "In our tests on three crystals of molecules or rare-gas atoms the refractive index was 6 to 9% too high, partly because their relaxed cells are denser than the measured ones."}, "notes": ["Local fields, which are strong in a molecule or a molecular ion, would lower the index most along its bonds, and can halve the birefringence, though they hardly changed a carbonate's.", "The onsets rest on HSE06's gap, which is too narrow in such crystals, and leave out excitons, which lower a real edge and so take back much of that error, or reverse it. In our two tests, that gap lay 0.3 and 0.4 eV above the measured edge of absorption.", "Coordinates of k are in the reciprocal axes of the conventional cell."], "caution": "Some of these results are doubtful; see the notes after them.", "values": {"refractive_index_at_long_wavelengths": 1.84, "electronic_permittivity": 3.38, "refractive_index_at_589_nm": 2.02, "refractive_index_at_589_nm_by_polarisation": {"at 48° from a": 1.54, "along b": 2.03, "at 34° from c": 2.4}, "birefringence_at_long_wavelengths": 0.517, "birefringence_at_589_nm": 0.854, "abbe_number": null, "onset_of_direct_absorption_at_1_per_μm_eV": 2.34, "onset_above_band_gap_eV": 0.07, "onset_of_direct_absorption_at_10_per_μm_eV": 2.53, "direct_absorption_at_589_nm_per_μm": 0, "efficiency_of_an_ideal_solar_cell_0.5_μm_thick_by_direct_absorption_percent": 13.6}, "structure": {"cell": {"a": 4.988, "b": 9.024, "c": 11.368, "beta": 104.26}, "sites": [["C", "2e", 0, 0.0242, 0.25], ["C", "2e", 0, 0.714, 0.25], ["C", "4g", 0.1415, 0.05, 0.6775], ["C", "4g", 0.1439, 0.2057, 0.6736], ["C", "4g", 0.423, 0.1961, 0.5226], ["C", "4g", 0.4585, 0.3056, 0.052], ["H", "2e", 0, 0.1448, 0.25], ["H", "4g", 0.2508, -0.0113, 0.6223], ["H", "4g", 0.2673, 0.3861, 0.5976], ["H", "4g", 0.2784, 0.1209, 0.4628], ["H", "4g", 0.3132, 0.3812, -0.0062], ["H", "4g", 0.3454, 0.2484, 0.1092], ["H", "4g", 0.3775, 0.3699, 0.3884], ["H", "4g", 0.4123, 0.1274, 0.922], ["O", "4g", 0.1045, 0.4878, 0.1776], ["N", "2e", 0, 0.5588, 0.25], ["N", "4g", 0.2803, 0.2741, 0.6006]], "relaxed_in": "r²SCAN+rVV10", "starting_structure": "a measured one from the Crystallography Open Database"}, "ground_state": {"method": "r²SCAN+rVV10", "program": "dft", "energy_above_hull_meV_per_atom": 248, "magnetic_order": "none"}, "notes_on_the_results": {"notes": ["Every transition is moved up by 0.66 eV, which makes the least direct gap 2.27 eV, as in HSE06. That is also its band gap.", "The transition across r²SCAN+rVV10's least direct gap, at the zone-boundary point k = (0.5, 0, 0), is forbidden or nearly so: its Kane energy 2|p|²/m is under 0.01 eV. The first transition at that point whose mean Kane energy is 1 eV or more lies 2.16 eV higher.", "Some polarisation reaches 1 per μm at 2.31 eV, but from 3.88 to 4.40 eV none does, and only at 4.68 eV do they all. The first polarisation lies at 26° from c and the last at 52° from a, 78° apart. In between, the strongest absorption falls back to 0.00 per μm, at 3.99 eV.", "Up to 9 eV, the mean ε₂, smoothed by 0.1 eV, has 5 peaks, of which the lowest in energy and the most prominent are 2.1 at 2.7 eV, 2.7 at 3.6 eV, 4.2 at 5.1 eV and 2.6 at 6.2 eV.", "The mean index rises by 0.1900 from 656 to 486 nm, for an Abbe number of 5.4, which doesn't count, since the crystal absorbs at or near those wavelengths.", "Sunlight (AM1.5G) offers 9.5 mA/cm² above the band gap of 2.27 eV, of which a film 500 nm thick on a mirror, with no reflection at its front, absorbs 7.5. With only the radiative loss of a perfect absorber with that gap, a film's efficiency would be 13.6%.", "A weaker band lies below the main absorption, and the onset at 1 per μm may be either's.", "The remaining notes are on the crystal's structure and ground state.", "Its volume ends 5% smaller than in the measured structure from which it began. The calculation leaves out thermal and zero-point expansion.", "In our tests on crystals of molecules, so narrow a gap in r²SCAN+rVV10 was typically 25 to 40% narrower than HSE06's, which may itself be too narrow."]}, "run_times": {"this_property": ["HSE06 single point with band energies (60 atoms, 20 k-points, bands at 6 k-points): 31 s on 16 vCPUs (AMD EPYC).", "r²SCAN+rVV10 single point with independent-particle optics (60 atoms, 45 k-points, 213 bands, k·p interpolation between the k-points): 29 s on 16 vCPUs (AMD EPYC).", "r²SCAN+rVV10 single point with independent-particle optics (60 atoms, 45 k-points, 1 k-point for the optics, 75 empty bands): 25 s on 16 vCPUs (AMD EPYC).", "Together these used 23 vCPU-minutes."]}}